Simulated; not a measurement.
{"reaction": "ZrF(OMe)3 → Zr(OMe)3 + F", "what": "Loss of F from fluorotrimethoxozirconium as a radical, in the gas", "ligands": {"OMe": "methoxo"}, "about": "Each species is calculated as one uncharged molecule in vacuum, in its lowest form found, whatever its form in a real solid, liquid or vapour. Molecules are chosen to fill series, and some have never been made.", "series": ["Loss of F from MF(OMe)3 as a radical, in the gas", "Loss of X from Zr(OMe)3X as a radical, in the gas", "Loss of F from ZrFZ3 as a radical, in the gas"], "method": {"program": "The DFT code, in Gaussian basis sets, with all electrons and scalar relativity (X2C).", "structures": "Shapes, conformers and spins were searched with the learned potential OrbMol-v2. The lowest few of each spin were then relaxed in PBE0-D3(BJ), which also gave the harmonic vibrations. That used x2c-TZVPPall on C and H, and the energies' basis on other atoms.", "energies": "Single points on those structures, each with a search for lower electronic states, in x2c-TZVPPall (quadruple zeta from K on) with added diffuse functions, and with no counterpoise correction. Open shells are unrestricted, and so is a singlet where that lowers it. Each species has the spin that is lowest in ωB97M-V, which is the main method. ωB97M(2) is a double hybrid. Its second-order term can fail badly for a partly filled d shell, above all in the first row.", "CCSD(T)": "On restricted Hartree–Fock orbitals, in x2c-TZVPPall, plus MP2's change on going to x2c-QZVPPall with added diffuse functions. Hf to Hg instead have cc-pwCVTZ-PP and cc-pwCVQZ-PP, with core potentials. The valence is correlated, with any shells just under it, and the rest is frozen. It isn't extrapolated to a complete basis.", "thermal_terms": "An ideal gas at 1 bar, of rigid rotors with PBE0-D3(BJ)'s unscaled harmonic vibrations. The entropy of modes under about 100 cm⁻¹ is damped by Grimme's formula. Only one conformer counts, so entropies and free energies of floppy molecules are rough. All the methods share these terms, and the spin–orbit shift.", "charges_and_bond_orders": "Intrinsic charges and spin populations come from the DFT code's own form of intrinsic atomic orbitals, and bond orders are Wiberg–Mayer indices in similar orbitals.", "spin_orbit_coupling": "Its shift is that of self-consistent two-component PBE0, in a triple-zeta basis with spin–orbit core potentials on heavy atoms. A light degenerate radical has its first-order lowering instead, and a free F, Cl or Br atom has its hydride's shift plus that lowering (an atom's from the DFT code's built-in PBE atom)."}, "check_against_measurements": "This reaction counts as unchecked, as the check had too few cases like it. On 30 measured transition metals' bond enthalpies (nearly all to F, Cl or methyl, and none of them to Zr or Hf), ωB97M-V is off by a mean of 18 kJ/mol (4.8%), and passes the marks that were set beforehand.", "check_of_the_search": "Of 139 random reactions that were searched again, with 2.5 times the effort and other random starts, 0 of 263 species and 2 of 32 saddles came out over 4 kJ/mol lower. The largest fall in a barrier was 41 kJ/mol (13%). The reaction enthalpies moved by a mean of 0.1 kJ/mol (0.04%). That leaves out 1 whose repeat hadn't ended.", "products_less_reactants": {"enthalpy_at_298_K_kJ_per_mol": {"ωB97M-V": 648.1, "PBE0-D3(BJ)": 631.8, "r²SCAN-D4": 641.6, "ωB97M(2)": 642.4, "CCSD(T)": 642.9}, "agreement": "The 5 values agree on its sign. They span 16 kJ/mol, or 3% of ωB97M-V's.", "its_parts_kJ_per_mol": {"ωB97M-V electronic energy": 653.3, "spin–orbit shift": -1.7, "PBE0-D3(BJ) zero-point energy": -6.5, "heating to 298 K": 3.1}, "PBE0-D3(BJ)_entropy_at_298_K_J_per_mol_K": 146, "ωB97M-V_Gibbs_energy_at_1_bar_kJ_per_mol": {"298 K": 605, "500 K": 574, "700 K": 543}, "D3(BJ)_dispersion's_part_of_PBE0's_value_kJ_per_mol": 3.1}, "the_broken_bond_in_PBE0-D3(BJ)": {"ligand": "F", "distances_Å": {"Zr–F": 1.926}, "bond_order": 0.76, "relaxed_force_constant_N_per_m": 349, "ligand's_intrinsic_charge_e": -0.54, "ligand's_Bader_charge_e": -0.74, "electronic_energy_to_part_the_unrelaxed_fragments_kJ_per_mol": 661, "their_relaxation_afterwards_kJ_per_mol": {"the rest": -24, "the ligand": 0}}, "ceilings_on_the_rate": {"method": "A rough ceiling, as no path was searched: the equilibrium constant, times the rate at which the two products would rejoin if every collision of hard spheres 5 Å across did so, and at most kT/h. A barrier to rejoining, a change of spin or the need to line up makes the real rate lower, perhaps by powers of ten. It's the forward rate alone, in the high-pressure limit, so a small molecule at a reactor's pressure can be far slower, and a surface far faster. The rates aren't checked against measurements, and an error of 10 kJ/mol changes one 8-fold at 300 °C. The methods share their entropies, whose error can be tenfold too, and isn't in the spread.", "200 °C": {"log10_of_the_rate_per_s": {"ωB97M-V": -53.8, "PBE0-D3(BJ)": -52.0, "r²SCAN-D4": -53.1, "ωB97M(2)": -53.2, "CCSD(T)": -53.3}, "spread_across_methods_in_powers_of_ten": 1.8, "in_ωB97M-V": {"set_by": "the products' parting", "ΔH_kJ_per_mol": 648, "log10_of_the_prefactor_of_exp(−ΔH/RT)_per_s": 17.7}}, "300 °C": {"log10_of_the_rate_per_s": {"ωB97M-V": -41.3, "PBE0-D3(BJ)": -39.9, "r²SCAN-D4": -40.8, "ωB97M(2)": -40.8, "CCSD(T)": -40.9}, "spread_across_methods_in_powers_of_ten": 1.5, "in_ωB97M-V": {"set_by": "the products' parting", "ΔH_kJ_per_mol": 648, "log10_of_the_prefactor_of_exp(−ΔH/RT)_per_s": 17.7}}, "400 °C": {"log10_of_the_rate_per_s": {"ωB97M-V": -32.6, "PBE0-D3(BJ)": -31.3, "r²SCAN-D4": -32.1, "ωB97M(2)": -32.1, "CCSD(T)": -32.2}, "spread_across_methods_in_powers_of_ten": 1.3, "in_ωB97M-V": {"set_by": "the products' parting", "ΔH_kJ_per_mol": 648, "log10_of_the_prefactor_of_exp(−ΔH/RT)_per_s": 17.7}}}, "species": [{"species": "ZrF(OMe)3", "name": "fluorotrimethoxozirconium", "formula": "C3H9FO3Zr", "spin": "singlet", "starts_relaxed": {"by the learned potential": 32, "by DFT, until clearly higher": 1}, "in_PBE0-D3(BJ)": {"bonds_to_the_centre": [{"ligand": "F", "count": 1, "distances_Å": {"Zr–F": 1.926}, "bond_order": 0.76, "relaxed_force_constant_N_per_m": 349, "ligand's_intrinsic_charge_e": -0.54}, {"ligand": "OMe", "count": 3, "distances_Å": {"Zr–O": 1.915}, "bond_order": 0.98, "relaxed_force_constant_N_per_m": 395, "ligand's_intrinsic_charge_e": -0.38}], "angles_degrees": {"F–Zr–O": [109], "O–Zr–O": [110]}, "centre's_charge_e": {"intrinsic": 1.69, "Bader": 2.67}, "dipole_moment_D": 2.77, "highest_filled_level_eV": -7.89, "orbital_gap_eV": 7.51, "zero_point_energy_kJ_per_mol": 331.1, "entropy_at_298_K_J_per_mol_K": 483, "strongest_harmonic_infrared_bands_[cm⁻¹,km/mol]": [[532, 292], [626, 188], [1209, 1420], [3011, 318], [3080, 208]], "atoms_Å": "Zr 0.000 0.000 0.000; F -0.694 -1.526 -0.949; C 2.095 -0.995 2.351; O 1.212 -0.615 1.349; H 3.080 -0.546 2.190; H 1.728 -0.677 3.332; H 2.212 -2.083 2.364; C -2.468 1.677 1.416; O -1.460 0.942 0.807; H -2.606 2.638 0.911; H -2.225 1.872 2.465; H -3.415 1.130 1.379; C 1.591 2.011 -2.082; O 0.915 1.137 -1.242; H 2.626 2.143 -1.752; H 1.604 1.624 -3.105; H 1.106 2.992 -2.092"}}, {"species": "Zr(OMe)3", "name": "trimethoxozirconium", "formula": "C3H9O3Zr", "spin": "doublet", "⟨S²⟩_in_ωB97M-V": 0.751, "starts_relaxed": {"by the learned potential": 32, "by DFT, until clearly higher": 1}, "in_PBE0-D3(BJ)": {"bonds_to_the_centre": [{"ligand": "OMe", "count": 3, "distances_Å": {"Zr–O": 1.922}, "bond_order": 0.99, "relaxed_force_constant_N_per_m": 376, "ligand's_intrinsic_charge_e": -0.39}], "angles_degrees": {"O–Zr–O": [120]}, "centre's_charge_e": {"intrinsic": 1.18, "Bader": 2.04}, "centre's_intrinsic_spin_population": 1.05, "dipole_moment_D": 0.02, "highest_filled_level_eV": -4.37, "orbital_gap_eV": 3.2, "zero_point_energy_kJ_per_mol": 324.6, "entropy_at_298_K_J_per_mol_K": 470, "strongest_harmonic_infrared_bands_[cm⁻¹,km/mol]": [[526, 232], [1181, 38], [1207, 1422], [3007, 354], [3076, 207]], "atoms_Å": "Zr 0.000 0.000 0.000; C -3.122 -0.926 0.592; O -1.811 -0.550 0.332; H -3.511 -0.404 1.472; H -3.182 -2.003 0.779; H -3.768 -0.691 -0.260; C 1.461 -0.836 -2.849; O 0.862 -0.477 -1.650; H 1.580 0.039 -3.496; H 0.855 -1.576 -3.383; H 2.452 -1.267 -2.674; C 1.647 1.797 2.238; O 0.945 1.039 1.312; H 1.871 1.204 3.130; H 1.061 2.669 2.547; H 2.593 2.152 1.817"}}, {"species": "F", "name": "fluorine atom", "formula": "F", "smiles": "[F]", "spin": "doublet", "⟨S²⟩_in_ωB97M-V": 0.752}], "run_times": ["search over shapes, conformers and spins, with the learned potential OrbMol-v2, 2 runs (16 to 17 atoms): 65 to 95 s each on 4 vCPUs (AMD EPYC).", "PBE0-D3(BJ) relaxations and vibrations, in the DFT code, 2 runs (16 to 17 atoms): 173 to 295 s each on 8 vCPUs (AMD EPYC).", "single points in four functionals, with PBE0's charges and bond orders, in the DFT code, 2 runs (16 to 17 atoms): 104 to 196 s each on 8 vCPUs (AMD EPYC).", "PBE0-D3(BJ) relaxations and vibrations, in the DFT code (1 atoms): 4 s on 4 vCPUs (AMD EPYC).", "single points in four functionals, with PBE0's charges and bond orders, in the DFT code (1 atoms): 3 s on 4 vCPUs (AMD EPYC).", "PBE0 single points without and with spin–orbit coupling, in the DFT code (17 atoms): 14 s on 8 vCPUs (AMD EPYC).", "CCSD(T) in a triple-zeta basis, and MP2 in a quadruple-zeta one, in the DFT code (17 atoms): 361 s on 16 vCPUs (AMD EPYC).", "PBE0 single points without and with spin–orbit coupling, in the DFT code, 2 runs (2 to 16 atoms): 3 to 193 s each on 4 vCPUs (AMD EPYC).", "CCSD(T) in a triple-zeta basis, and MP2 in a quadruple-zeta one, in the DFT code, in which at least one calculation stopped for want of memory (16 atoms): 143 s on 16 vCPUs (AMD EPYC).", "CCSD(T) in a triple-zeta basis, and MP2 in a quadruple-zeta one, in the DFT code (16 atoms): 980 s on 32 vCPUs (AMD EPYC).", "CCSD(T) in a triple-zeta basis, and MP2 in a quadruple-zeta one, in the DFT code (1 atoms): 4 s on 4 vCPUs (AMD EPYC).", "PBE0-D3(BJ) single points of the two unrelaxed fragments, in the DFT code (16 atoms): 21 s on 4 vCPUs (AMD EPYC)."]}